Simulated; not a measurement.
{"formula": "MnCu2Au6", "space_group": "C2/m", "property": "altermagnetism and spin splitting", "method": {"name": "r²SCAN", "program": "dft", "known_error": "Its classing of a given order agreed with a second analysis for all 137 antiferromagnets in our tests, so it is as sure as the calculated order and structure."}, "notes": ["The values leave out spin–orbit coupling.", "The remaining notes are on the crystal's structure and ground state.", "r²SCAN can give a metal moments that are too large, or that the real one lacks, and can choose the wrong order."], "values": {"is_altermagnet": false, "largest_spin_moment_within_a_sphere_μB": 4.19}, "structure": {"cell": {"a": 8.735, "b": 4.069, "c": 8.423, "beta": 105.18}, "sites": [["Mn", "2a", 0, 0, 0], ["Cu", "4i", 0.3284, 0, 0.7731], ["Au", "4i", 0.0012, 0, 0.3186], ["Au", "4i", 0.3327, 0, 0.4423], ["Au", "4i", 0.3373, 0, 0.1002]], "relaxed_in": "r²SCAN", "starting_structure": "a calculated one from the Alexandria database"}, "ground_state": {"method": "r²SCAN", "program": "dft", "energy_above_hull_meV_per_atom": 37, "magnetic_order": "antiferromagnetic"}, "notes_on_the_results": {"notes": ["In the calculated order, spins are parallel out to 8.14 Å, and opposed in all of the Mn–Mn pairs at 8.42 Å and in all at 8.65 Å. The real crystal's pattern can be another.", "It isn't an altermagnet, since a translation takes one spin's atoms to the other's, which makes the two spins' bands the same at every k-point. None of the orders that were searched is one."]}}